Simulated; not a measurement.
{"formula": "TiTa4S8", "space_group": "P6_3/mmc", "property": "electric field gradients and quadrupole couplings", "method": {"name": "r²SCAN", "program": "dft", "known_error": "In our tests on 74 crystals, none a known magnet or with a U, 83 quadrupole couplings lay typically 10% from the measured ones, but small ones can be far off, and in four salts with nearly degenerate d orbitals Fe's Mössbauer splittings were mostly 1.6 to 3 times too large."}, "notes": ["The gradients are for atoms at rest. Vzz is the tensor's principal value of largest size. A coupling is the size of eQVzz/h, for the isotope's tabulated quadrupole moment Q (Stone, IAEA, INDC(NDS)-0833, 2021). A site's number counts its element's sites in the structure's order.", "Spin–orbit coupling is left out, which can move the gradients at and beside Ta. In our tests it moved some heavy elements' by next to nothing, and Bi's in Bi₂Se₃ by over half.", "The remaining notes are on the crystal's structure and ground state.", "Without a U, r²SCAN can turn an insulating sulfide or selenide with moments into a metal, as r²SCAN did GaV₄S₈ in our tests, though most such metals had no gap in HSE06 either.", "r²SCAN can give a metal moments that are too large, or that the real one lacks, and can choose the wrong order."], "caution": "Some of these results are doubtful; see the notes after them.", "structure": {"cell": {"a": 6.641, "c": 12.47}, "sites": [["Ti", "2a", 0, 0, 0], ["Ta", "2b", 0, 0, 0.25], ["Ta", "6h", 0.4949, 0.9898, 0.25], ["S", "4f", "1/3", "2/3", 0.1227], ["S", "12k", 0.167, 0.334, 0.6243]], "relaxed_in": "r²SCAN", "starting_structure": "a guess, made by putting other elements into another crystal's structure, and relaxing or resizing it with learned potentials"}, "values": {"sites": {"Ti": {"Vzz_1e21_V_per_m2": 3.64, "asymmetry": 0.99, "isotope": "49Ti", "quadrupole_coupling_size_MHz": 21.8, "highest_NQR_line_MHz": 4.17}, "Ta1": {"Vzz_1e21_V_per_m2": -10.3, "asymmetry": 0.04, "isotope": "181Ta", "quadrupole_coupling_size_MHz": 790, "highest_NQR_line_MHz": 169}, "Ta2": {"Vzz_1e21_V_per_m2": -8.4, "asymmetry": 0.37, "isotope": "181Ta", "quadrupole_coupling_size_MHz": 644, "highest_NQR_line_MHz": 136}, "S1": {"Vzz_1e21_V_per_m2": -3.16, "asymmetry": 0.06, "isotope": "33S", "quadrupole_coupling_size_MHz": 5.3, "highest_NQR_line_MHz": 2.65}, "S2": {"Vzz_1e21_V_per_m2": 1.7, "asymmetry": 0.22, "isotope": "33S", "quadrupole_coupling_size_MHz": 2.86, "highest_NQR_line_MHz": 1.44}}}, "ground_state": {"method": "r²SCAN", "program": "dft", "energy_above_hull_meV_per_atom": 0, "magnetic_order": "antiferromagnetic"}, "notes_on_the_results": {"notes": ["At Ta1, Ta2, S1 and S2, a coarser mesh of k-points may change the gradient by up to a quarter, or by 0.04 × 10²¹ V/m² where it is small.", "The gradients are those of the magnetic state, whose order, uneven filling of the orbitals or slight distortion can give a site a gradient or an asymmetry that the structure's symmetry forbids. Where it makes a site's atoms differ, the largest is given. Vzz runs from −8.40 to −7.87 at Ta2 and from +1.51 to +1.70 at S2. An NQR line leaves out the hyperfine field of that order, which would split it.", "Where the asymmetry is near 1, Vzz's sign and axis say little.", "The remaining notes are on the crystal's structure and ground state.", "A distortion to a lower symmetry shifts atoms by up to 0.01 Å, which is averaged out in the structure that is given."]}, "run_times": {"this_property": ["r²SCAN single point with electric field gradients, 2 runs (26 atoms, spin-polarised): 56 s (120 k-points) and 92 s (216 k-points) on 16 vCPUs (AMD EPYC)."]}}